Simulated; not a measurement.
{"formula": "LiCdMoF6", "space_group": "P-31c", "property": "magnetic ground state among collinear orders", "method": {"name": "r²SCAN+U (U = 2.7 eV on Mo)", "program": "dft", "known_error": "On oxides and halides with a U in our tests, it told rightly whether a magnet has a net moment or is an antiferromagnet in 158 of 184, missed measured ordered moments by 0.3 μB on average, and gave an order to 10 of 11 that really have none. Its competing phases and elements may have used any of our builds. Put on one zero, their energies agreed within 0.13 meV per atom in nine of ten, but about one magnetic run in fifty ended in another state."}, "notes": ["The moments are spins alone, and a site's is that within a sphere whose radius is about 0.4 of its atom's shortest bond. That holds only a third to three quarters of a 4d or 5d ion's spin.", "The gap in r²SCAN+U may be too narrow, but a U on Mo or W can also open a gap in a crystal that is really a metal."], "caution": "Some of these results are doubtful; see the notes after them.", "values": {"magnetic_order": "ferromagnetic", "kind_of_order_is_decided_in_this_method": false, "net_moment_μB_per_formula_unit": 3.0, "magnetisation_T": 0.3, "site_moments_μB": {"Mo": 1.76}, "list_of_orders": [{"order": "spins opposed in 2/3 of the Mo–Mo pairs at 5.29 Å and 1/3 at 5.66 Å", "energy_meV_per_magnetic_atom": -0.2}, {"order": "spins opposed in 2/3 of the Mo–Mo pairs at 5.29 Å and half at 5.66 Å", "energy_meV_per_magnetic_atom": -0.2}, {"order": "spins opposed in 2/3 of the Mo–Mo pairs at 5.29 Å and 2/3 at 5.66 Å", "energy_meV_per_magnetic_atom": -0.1}, {"order": "parallel spins", "energy_meV_per_magnetic_atom": 0}]}, "structure": {"cell": {"a": 5.286, "c": 9.533}, "sites": [["Li", "2c", "1/3", "2/3", 0.25], ["Cd", "2b", 0, 0, 0], ["Mo", "2d", "2/3", "1/3", 0.25], ["F", "12i", 0.0063, 0.3492, 0.1356]], "relaxed_in": "r²SCAN+U (U = 2.7 eV on Mo)", "starting_structure": "a calculated one from the Alexandria database"}, "ground_state": {"method": "r²SCAN+U", "program": "dft", "energy_above_hull_meV_per_atom": 3}, "notes_on_the_results": {"notes": ["By their coarse meshes of k-points, the list's energies can be several meV off.", "The lowest orders that were compared lie within 1 meV per magnetic atom of each other, so in this method the crystal would order only below about 10 K, if at all, unless other pairs of spins couple more strongly.", "The magnetic order is undecided, since the lowest states are too close to rank with confidence. One of them has opposed spins and no net moment, and the values are for another.", "No state is clearly lower than this one, of those found from seven collinear starts. The list's distances and energies, per Mo, are from rougher runs with fewer k-points, on the structure relaxed from parallel spins. With the full k-points, and relaxed only where that promised a gain, the best other state lies 0.2 meV per Mo lower. That is so slight that parallel spins are shown by convention. The gap depends on the order: in r²SCAN+U and on the same k-points, another state, with opposed spins and no net moment, has a gap that is 0.19 eV wider. The list leaves out further states, from 0.0 up."]}}